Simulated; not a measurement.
{"formula": "ZnWO4", "space_group": "P2/c", "property": "the gap in a hybrid made for molecules, with unscreened exchange at long range", "method": {"name": "a long-range corrected hybrid, starting from the crystal as relaxed in r²SCAN", "program": "dft", "settings": {"hybrid": "CAM-B3LYP"}, "run_in": "CAM-B3LYP", "as_run": ["The DFT code calculated the crystal as relaxed in r²SCAN, with no atom moved, in CAM-B3LYP, which has 19% exact exchange at short range and 65% at long range, with parameters fitted to molecules."], "in_general": "CAM-B3LYP (Yanai et al., 2004) and LC-ωPBE (Vydrov and Scuseria, 2006) lack a crystal's screening. Spin–orbit coupling and zero-point motion are left out. Allowing for those, in our tests CAM-B3LYP's gaps were 1 to 3 eV too wide in semiconductors and main-group oxides, and LC-ωPBE's 4 to 5, reaching 5 and 7 with partly filled d shells. CAM-B3LYP was within about 1 eV in alkali halides and alkaline-earth fluorides. The DFT code gives the levels and the moments. Our own scripts find the band edges, taking levels between the k-mesh's points from a like hybrid of shorter range."}, "notes": ["The DFT code calculated the crystal as relaxed in r²SCAN, with no atom moved, in CAM-B3LYP, which has 19% exact exchange at short range and 65% at long range, with parameters fitted to molecules."], "structure": {"cell": {"a": 4.675, "b": 5.725, "c": 4.912, "beta": 90.57}, "sites": [["Zn", "2e", 0, 0.1797, 0.25], ["W", "2f", 0.5, 0.683, 0.25], ["O", "4g", 0.2438, 0.124, 0.5969], ["O", "4g", 0.2832, 0.394, 0.0635]], "relaxed_in": "r²SCAN", "starting_structure": "a measured one from the Crystallography Open Database"}, "values": {"band_gap_by_CAM-B3LYP_in_eV": 7.49}, "notes_on_the_results": {"notes": ["Band gap (CAM-B3LYP): 7.49 eV, indirect, from a point near k = (0.01, 0.17, 0.28) to the zone-boundary point k = (0, 0.5, 0). The least direct gap is 7.52 eV, at the zone-boundary point k = (0, 0.5, 0). r²SCAN's own gap is 3.29 eV, and its least direct gap is 3.34 eV. Here k is in the reciprocal axes of the conventional cell."]}, "run_times": {"this_calculation": ["CAM-B3LYP single point (12 atoms, 48 k-points): 55 s on 16 vCPUs (Intel Xeon).", "The DFT code, double-range-separated hybrid single point with band energies (12 atoms, 48 k-points, bands at 8 k-points): 58 s on 16 vCPUs (Intel Xeon).", "Together these used 30 vCPU-minutes."]}}